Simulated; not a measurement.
{"conductor": "WC (WC type)", "space_group": "P-6m2 (187)", "shape": "a free-standing (10-10) film whose faces are the two unlike sides of one cut, with the upper ending in C", "atoms_in_the_bare_cut's_repeat": "W12C12", "nominal_thickness_nm_at_r²SCAN's_lattice": 3.03, "series": ["The (10-10) films of WC (WC type) whose faces are the two unlike sides of one cut, with the upper ending in C", "Conductors' bare films of about 3 nm in thickness"], "about": "The ballistic conductance counts the channels that are open along the current, with the atoms at rest. It's the most that this perfect periodic structure could pass, with ideal contacts, and isn't a resistivity: a real line conducts far less once it's longer than a mean free path, and roughness can scatter its surface's states most.", "method": "Plane-wave PAW DFT in VASP, in r²SCAN, PBEsol, RPBE and PBEsol+SOC, at 450 eV, with the datasets C and W_sv, about 15 Å of vacuum and no dipole correction. The structure is r²SCAN's, and in PBEsol and RPBE it's scaled evenly to that method's own bulk volume, without being relaxed again. PBEsol+SOC adds spin–orbit coupling to PBEsol's converged potential, without further self-consistency. The self-consistent run, which gives the work function, has a Gaussian smearing of 0.06 eV, and k-points that span 60 Å or more. In its fixed potential we took the bands and their slopes at 420 k-points in r²SCAN. Our own script then continued each level linearly across its cell of that mesh, found the chemical potential at 300 K, and averaged the number of open channels over the electrons' energies. The bulk's values are calculated likewise, along the same direction. The nominal thickness is that of a layer that holds the conductor's atoms at the bulk's mean volume for an atom. The excess energy is at 0 K, over as much of the bulk crystal as its atoms make. 1 fΩ m² is 10⁻¹⁵ Ω m², and one quantum is 77.5 µS.", "structure_found_by": "It's a flat cut through the crystal. It keeps r²SCAN's bulk lattice along its plane, in the shortest repeat. PBEsol relaxed all its atoms, both as cut and from a shaken start with no symmetry. The shaken one ended no lower, to within 8 meV, so r²SCAN then relaxed the other. Longer repeats and other packings weren't searched, so it needn't be the lowest form, and a real film might reconstruct or break up. r²SCAN's relaxation has 0.1 eV of smearing, and k-points that span 40 Å or more. With those it also tried a start with parallel moments and one with mixed signs. The cell is 0.021 eV lower with moments, so it was relaxed again with them, and the other methods start from those. Each method's final run also started from larger moments, whose state is taken, with no further relaxation, if it's over 3 meV lower. Another magnetic order may be lower still.", "tests": "Our sums gave free electrons' exact conductance within 1% in one, two and three dimensions, but they can miscount at a node or a small gap, usually upwards, unless the mesh there is very fine. Several metals' bulk conductances are within about 1% of those that a second code, our DFT code, gave by another method, and CoSi's and CuAl2's within 3%. A finer mesh moved most tested bulks' by at most about 1%. In seven films, of Cu, Ru, Mo, NiAl, MoP, CoSi and NbAs, a cutoff of 600 eV, 5 Å more vacuum, denser k-points or a finer mesh for the bands moved r²SCAN's conductance by at most 1.1%, its excess energy by 0.4% and its work function by 0.03 eV (0.7%). ", "lab_check": "The conductance hasn't been checked against measurements. The work functions missed our check, on 24 clean faces of ten elements, in films of 1.5 nm or more, against Derry, Kern and Worth's recommended values (as arXiv:1902.07811 quotes them). On average r²SCAN's were 0.28 eV (5.9%) off, PBEsol's 0.20 eV (4.2%) and RPBE's 0.41 eV (8.7%), mostly too low, where our mark was 5%. Their changes between faces were 38 to 43% off, against a mark of 35%, though about 89% had the right sign.", "doubts": ["Some of these results are doubtful; see the notes after them."], "results": {"r²SCAN": {"ballistic_conductance_along": {"[0001]": {"in_quanta_of_2e2_over_h_per_nm_of_width": 14.0, "per_area_of_the_cross_section_per_fOhm_m2": 0.359, "the_bulk's_per_fOhm_m2": 0.221, "over_the_bulk's": 1.62, "quanta_with_the_chemical_potential_shifted_by_eV": {"-0.2": 15.3, "-0.1": 14.6, "+0.1": 13.3, "+0.2": 13.1}, "percent_in_the_up_spin": 48, "conductivity_over_the_bulk's_if_all_states_had_one_lifetime": 1.37}, "[1-210]": {"in_quanta_of_2e2_over_h_per_nm_of_width": 16.0, "per_area_of_the_cross_section_per_fOhm_m2": 0.41, "the_bulk's_per_fOhm_m2": 0.264, "over_the_bulk's": 1.55, "quanta_with_the_chemical_potential_shifted_by_eV": {"-0.2": 20.5, "-0.1": 18.3, "+0.1": 14.4, "+0.2": 13.0}, "percent_in_the_up_spin": 49, "conductivity_over_the_bulk's_if_all_states_had_one_lifetime": 1.69}}, "density_of_states_at_the_chemical_potential_per_eV_and_atom_of_the_conductor": 0.2, "the_bulk's_density_of_states": 0.135, "mean_of_the_two_faces'_work_functions_eV": 5.39, "excess_energy_eV_per_atom": 0.168, "excess_energy_per_nominal_surface_J_m2": 3.91, "moments_in_the_atoms'_spheres_muB": {"least": -0.08, "most": 0.2, "sum": 0.11}, "another_state_of_the_spins": {"from": "larger starting moments", "the_cell's_energy_over_the_state_above_eV": 0.0, "moments_muB": {"least": -0.04, "most": 0.2, "sum": 0.26}}}, "PBEsol": {"lengths_scaled_by": 0.9952, "ballistic_conductance_along": {"[0001]": {"in_quanta_of_2e2_over_h_per_nm_of_width": 16.0, "per_area_of_the_cross_section_per_fOhm_m2": 0.411, "the_bulk's_per_fOhm_m2": 0.245, "over_the_bulk's": 1.68, "quanta_with_the_chemical_potential_shifted_by_eV": {"-0.2": 16.6, "-0.1": 16.3, "+0.1": 16.0, "+0.2": 14.6}, "conductivity_over_the_bulk's_if_all_states_had_one_lifetime": 1.38}, "[1-210]": {"in_quanta_of_2e2_over_h_per_nm_of_width": 18.1, "per_area_of_the_cross_section_per_fOhm_m2": 0.464, "the_bulk's_per_fOhm_m2": 0.303, "over_the_bulk's": 1.53, "quanta_with_the_chemical_potential_shifted_by_eV": {"-0.2": 21.9, "-0.1": 19.7, "+0.1": 16.1, "+0.2": 13.8}, "conductivity_over_the_bulk's_if_all_states_had_one_lifetime": 1.53}}, "density_of_states_at_the_chemical_potential_per_eV_and_atom_of_the_conductor": 0.236, "the_bulk's_density_of_states": 0.15, "mean_of_the_two_faces'_work_functions_eV": 5.39, "excess_energy_eV_per_atom": 0.171, "excess_energy_per_nominal_surface_J_m2": 4.01, "moments_in_the_atoms'_spheres_muB": "none"}, "RPBE": {"lengths_scaled_by": 1.0065, "ballistic_conductance_along": {"[0001]": {"in_quanta_of_2e2_over_h_per_nm_of_width": 15.1, "per_area_of_the_cross_section_per_fOhm_m2": 0.384, "the_bulk's_per_fOhm_m2": 0.229, "over_the_bulk's": 1.68, "quanta_with_the_chemical_potential_shifted_by_eV": {"-0.2": 16.0, "-0.1": 15.8, "+0.1": 15.2, "+0.2": 14.3}, "percent_in_the_up_spin": 50, "conductivity_over_the_bulk's_if_all_states_had_one_lifetime": 1.39}, "[1-210]": {"in_quanta_of_2e2_over_h_per_nm_of_width": 17.0, "per_area_of_the_cross_section_per_fOhm_m2": 0.433, "the_bulk's_per_fOhm_m2": 0.275, "over_the_bulk's": 1.57, "quanta_with_the_chemical_potential_shifted_by_eV": {"-0.2": 21.4, "-0.1": 19.4, "+0.1": 15.3, "+0.2": 13.2}, "percent_in_the_up_spin": 50, "conductivity_over_the_bulk's_if_all_states_had_one_lifetime": 1.62}}, "density_of_states_at_the_chemical_potential_per_eV_and_atom_of_the_conductor": 0.239, "the_bulk's_density_of_states": 0.151, "mean_of_the_two_faces'_work_functions_eV": 5.24, "excess_energy_eV_per_atom": 0.149, "excess_energy_per_nominal_surface_J_m2": 3.42, "moments_in_the_atoms'_spheres_muB": {"least": 0.0, "most": 0.07, "sum": 0.08}}, "PBEsol+SOC": {"lengths_scaled_by": 0.9952, "ballistic_conductance_along": {"[0001]": {"in_quanta_of_2e2_over_h_per_nm_of_width": 14.7, "per_area_of_the_cross_section_per_fOhm_m2": 0.378, "the_bulk's_per_fOhm_m2": 0.239, "over_the_bulk's": 1.58, "quanta_with_the_chemical_potential_shifted_by_eV": {"-0.2": 16.1, "-0.1": 15.2, "+0.1": 14.8, "+0.2": 14.1}, "conductivity_over_the_bulk's_if_all_states_had_one_lifetime": 1.32}, "[1-210]": {"in_quanta_of_2e2_over_h_per_nm_of_width": 17.1, "per_area_of_the_cross_section_per_fOhm_m2": 0.44, "the_bulk's_per_fOhm_m2": 0.298, "over_the_bulk's": 1.47, "quanta_with_the_chemical_potential_shifted_by_eV": {"-0.2": 19.9, "-0.1": 18.8, "+0.1": 15.7, "+0.2": 13.7}, "conductivity_over_the_bulk's_if_all_states_had_one_lifetime": 1.5}}, "density_of_states_at_the_chemical_potential_per_eV_and_atom_of_the_conductor": 0.242, "the_bulk's_density_of_states": 0.156}}, "agreement_on_the_conductance_per_area": {"[0001]": {"range_across_methods_as_percent_of_their_mean": 14, "it_is": "above the bulk's in every method"}, "[1-210]": {"range_across_methods_as_percent_of_their_mean": 12, "it_is": "above the bulk's in every method"}}, "inside_the_film": {"about": "In r²SCAN. The shares of the conductance along [0001] weigh each state by its projections on the atoms' spheres, which favour d orbitals.", "layers": 24, "spacings_of_the_top_layers_in_the_bulk_and_here_A": [[0.842, 0.621], [1.684, 1.709], [0.842, 0.833]], "percent_of_the_conductance_by_layer_from_the_top": [["C", 5.0], ["W", 6.9], ["C", 1.3], ["W", 5.0], ["C", 0.8], ["W", 4.5], ["C", 0.8], ["W", 4.3], ["C", 0.7], ["W", 4.2], ["C", 0.7], ["W", 4.4], ["C", 0.7], ["W", 4.3], ["C", 0.7], ["W", 3.9], ["C", 0.6], ["W", 3.3], ["C", 0.5], ["W", 4.0], ["C", 1.0], ["W", 6.8], ["C", 2.3], ["W", 33.2]], "surface_states": {"about": "States with over three quarters of their weight within 5 Å of the outermost atoms. We haven't tested which of them are topological.", "percent_of_the_conductance": 50, "percent_of_the_atoms_that_lie_there": 42}}, "structure_in_r²SCAN": {"repeat_A": [[2.8405, 0.0, 0.0], [0.0, 2.9164, 0.0]], "currents'_directions": {"[0001]": [1.0, 0.0, 0.0], "[1-210]": [0.0, -1.0, 0.0]}, "atoms_A": [["W", 2.84, -1.458, 7.545], ["C", 1.42, 0.0, 8.321], ["W", 2.84, 0.0, 10.015], ["C", 1.42, -1.458, 10.859], ["W", 2.84, -1.458, 12.542], ["C", 1.42, 0.0, 13.383], ["W", 2.84, 0.0, 15.067], ["C", 1.42, -1.458, 15.911], ["W", 2.84, -1.458, 17.595], ["C", 1.42, 0.0, 18.438], ["W", 2.84, 0.0, 20.123], ["C", 1.42, -1.458, 20.966], ["W", 2.84, -1.458, 22.649], ["C", 1.42, 0.0, 23.492], ["W", 2.84, 0.0, 25.176], ["C", 1.42, -1.458, 26.019], ["W", 2.84, -1.458, 27.703], ["C", 1.42, 0.0, 28.544], ["W", 2.84, 0.0, 30.228], ["C", 1.42, -1.458, 31.069], ["W", 2.84, -1.458, 32.755], ["C", 1.42, 0.0, 33.587], ["W", 2.84, 0.0, 35.296], ["C", 1.42, -1.458, 35.917]], "their_moments_muB": [0.0, 0.0, 0.0, 0.0, 0.0, 0.0, 0.0, 0.0, 0.0, 0.0, 0.0, 0.0, 0.0, 0.0, 0.0, 0.0, 0.0, 0.0, 0.0, 0.0, 0.02, 0.01, -0.04, 0.21]}, "notes_on_the_results": {"doubts": ["It has moments in r²SCAN, unlike the bulk in these runs. r²SCAN tends to overestimate a metal's moments, so they may be too large or spurious.", "The methods differ by over half on the largest moment, which is part of their spread.", "In r²SCAN two starts ended in different states of the spins. "]}, "run_times": ["r²SCAN relaxation of a bulk crystal, in VASP, 2 runs (2 atoms): 16 to 41 s each on 16 vCPUs (AMD EPYC, Intel Xeon).", "r²SCAN bands of a bulk crystal, in VASP (2 atoms): 1,062 s on 16 vCPUs (AMD EPYC).", "PBEsol relaxation of a bulk crystal, in VASP, 2 runs (2 atoms): 11 to 50 s each on 16 vCPUs (AMD EPYC, Intel Xeon).", "PBEsol bands of a bulk crystal, in VASP (2 atoms): 257 s on 16 vCPUs (AMD EPYC).", "RPBE relaxation of a bulk crystal, in VASP, 2 runs (2 atoms): 10 to 38 s each on 16 vCPUs (AMD EPYC, Intel Xeon).", "RPBE bands of a bulk crystal, in VASP (2 atoms): 310 s on 16 vCPUs (AMD EPYC).", "PBEsol bands with spin–orbit coupling of a bulk crystal, in VASP (2 atoms): 1,563 s on 16 vCPUs (AMD EPYC).", "PBEsol relaxation of a film, in VASP, 2 runs (24 atoms): 2,277 to 3,766 s each on 16 vCPUs (AMD EPYC, Intel Xeon).", "r²SCAN relaxation of a film, in VASP, 2 runs (24 atoms): 6,298 to 7,419 s each on 16 vCPUs (AMD EPYC).", "r²SCAN single point of a film, in VASP, 3 runs (24 atoms): 7,591 to 27,126 s each on 16 vCPUs (AMD EPYC).", "r²SCAN bands of a film, in VASP (24 atoms): 21,823 s on 16 vCPUs (AMD EPYC).", "r²SCAN single point of a bulk crystal, in VASP (2 atoms): 152 s on 16 vCPUs (AMD EPYC).", "PBEsol bands of a film, in VASP (24 atoms): 11,114 s on 16 vCPUs (AMD EPYC).", "PBEsol single point of a film, in VASP (24 atoms): 3,040 s on 16 vCPUs (Intel Xeon).", "PBEsol single point of a bulk crystal, in VASP (2 atoms): 54 s on 16 vCPUs (AMD EPYC).", "RPBE bands of a film, in VASP (24 atoms): 6,658 s on 16 vCPUs (Intel Xeon).", "RPBE single point of a film, in VASP (24 atoms): 4,423 s on 16 vCPUs (AMD EPYC).", "RPBE single point of a bulk crystal, in VASP (2 atoms): 43 s on 16 vCPUs (AMD EPYC).", "PBEsol bands with spin–orbit coupling of a film, in VASP (24 atoms): 16,723 s on 16 vCPUs (AMD EPYC)."]}